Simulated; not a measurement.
{"formula": "Sc4Mg3Ga", "space_group": "P4/mmm", "property": "relaxed structure and formation energy", "method": {"name": "r²SCAN", "program": "dft", "known_error": "On alloys and other crystals with few anions or none in our tests, it missed measured formation enthalpies by 0.05 eV per atom and volumes by 1.5% on average. Its competing phases and elements may have used any of our builds. Put on one zero, their energies agreed within 0.13 meV per atom in nine of ten, but about one magnetic run in fifty ended in another state."}, "notes": ["A learned potential took the relaxation's first steps, and DFT finished it. No distortion of lower symmetry was looked for, except any that an order of spins or orbitals brings, so the crystal may be unstable against one.", "The hull is built from a list of measured and predicted phases of these elements, in the same method. Most of those were relaxed by a learned potential and then loosely by DFT, which in a few left the potential's cell as it was.", "In our tests the cohesive energies of 22 transition metals missed by 0.4 eV per atom on average, and a compound carries its elements' errors in proportion.", "The states at the Fermi level are averaged over about 0.1 eV.", "A label such as Sc1 counts that element's sites, in the structure's order.", "The formation energy is relative to hcp Sc (ferromagnetic in r²SCAN, unlike the real metal; the moments lower that metal by about 40 meV per Sc atom), hcp Mg and α-Ga.", "Our list of phases has no other structure of this formula, so none was compared."], "caution": "Some of these results are doubtful; see the notes after them.", "structure": {"cell": {"a": 3.488, "c": 14.463}, "sites": [["Sc", "2g", 0, 0, 0.1324], ["Sc", "2g", 0, 0, 0.3905], ["Mg", "1c", 0.5, 0.5, 0], ["Mg", "2h", 0.5, 0.5, 0.2595], ["Ga", "1d", 0.5, 0.5, 0.5]], "relaxed_in": "r²SCAN", "before_relaxation": {"source": "a calculated one from the Alexandria database", "space_group": "P4/mmm", "cell": {"a": 3.501, "c": 14.369}, "sites": [["Sc", "2g", 0, 0, 0.1325], ["Sc", "2g", 0, 0, 0.3887], ["Mg", "1c", 0.5, 0.5, 0], ["Mg", "2h", 0.5, 0.5, 0.259], ["Ga", "1d", 0.5, 0.5, 0.5]]}}, "values": {"formation_energy_eV_per_atom": -0.2, "energy_above_hull_meV_per_atom": 27, "cohesive_energy_eV_per_atom": 3.21, "band_gap_eV": 0.0, "states_at_fermi_level_per_eV_per_atom": 0.71, "unenhanced_sommerfeld_coefficient_mJ_per_K2_per_mol_of_atoms": 1.68, "density_g_per_cm3": 3.04, "volume_Å3_per_atom": 21.99, "magnetic_order": "ferromagnetic", "kind_of_order_is_decided_in_this_method": false, "net_moment_μB_per_formula_unit": 0.8, "dimensions_of_bonding": 3, "is_polar": false, "nearest_neighbours_Å": {"Sc–Ga": 2.93, "Sc–Mg": 3.08}, "neighbours": {"Sc1": "8 Mg (4 at 3.08 and 4 at 3.12 Å) and 4 Sc at 3.49 Å", "Sc2": "4 Ga at 2.93 Å, 4 Mg at 3.11 Å and 5 Sc (1 at 3.17 and 4 at 3.49 Å)", "Mg1": "8 Sc at 3.12 Å and 4 Mg at 3.49 Å", "Mg2": "8 Sc (4 at 3.08 and 4 at 3.11 Å), 1 Ga at 3.48 Å and 4 Mg at 3.49 Å", "Ga": "8 Sc at 2.93 Å, 2 Mg at 3.48 Å and 4 Ga at 3.49 Å"}, "lowest_mixture_of_other_formulas": [{"formula": "ScMg", "space_group": "Pm-3m", "share_of_atoms": 0.562, "formation_energy_eV_per_atom": -0.039, "structure_is_from": "the Materials Project"}, {"formula": "Sc3Ga2", "space_group": "I4/mcm", "share_of_atoms": 0.312, "formation_energy_eV_per_atom": -0.643, "structure_is_from": "the Materials Project"}, {"formula": "ScMg3", "space_group": "P6_3/mmc", "share_of_atoms": 0.125, "formation_energy_eV_per_atom": -0.033, "structure_is_from": "the Materials Project"}], "energy_above_that_mixture_meV_per_atom": 27}, "notes_on_the_results": {"notes": ["The relaxed crystal is itself among the listed phases, one from Alexandria.", "The magnetic order is undecided, since the lowest states are too close to rank with confidence. DFT often gives a metal weak moments that the real one lacks, so this one's may not be real."]}, "run_times": {"relaxation_and_ground_state": ["The learned potential PET-MAD, first guess at the structure, which DFT may not use (8 atoms): 13 s on 4 vCPUs (AMD EPYC).", "r²SCAN single point, 12 runs: from 10 s (8 atoms, 256 k-points, light settings) to 47 s (16 atoms, 128 k-points, spin-polarised, light settings) on 4 vCPUs (AMD EPYC), summing to 6.0 min.", "r²SCAN single point, 7 runs (spin-polarised): from 17 s (16 atoms, 128 k-points, light settings) to 49 s (32 atoms, 64 k-points, light settings) on 16 vCPUs (AMD EPYC), summing to 3.3 min.", "r²SCAN relaxation, 2 runs (256 k-points, spin-polarised, 5 steps): 17 s (8 atoms) and 33 s (16 atoms) on 16 vCPUs (AMD EPYC).", "r²SCAN single point with band energies (16 atoms, 256 k-points, bands at 133 k-points, spin-polarised): 43 s on 16 vCPUs (AMD EPYC).", "Together these used 1.7 vCPU-hours."]}}